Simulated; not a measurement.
{"formula": "MgPdGa", "space_group": "Pnma", "property": "electric field gradients and quadrupole couplings", "method": {"name": "r²SCAN", "program": "our DFT code", "known_error": "In our tests on 74 crystals, 83 quadrupole couplings of various elements lay typically 10% from the measured ones, and within 25% four times in five, though small ones can be far off."}, "notes": ["The gradients are for atoms at rest. Vzz is the tensor's principal value of largest size. A coupling is the size of eQVzz/h, for the isotope's tabulated quadrupole moment Q (Stone, IAEA, INDC(NDS)-0833, 2021).", "The gradient at Pd is what is left of large parts that cancel. In our repeats of gradients over 0.3 × 10²¹ V/m² that passed our other checks, our DFT code's and VASP's sizes differed by over a quarter at 3 of 36 sites of Pd and 12 of 55 of Pt."], "caution": "Some of these results are doubtful; see the notes after them.", "structure": {"cell": {"a": 5.84, "b": 4.175, "c": 8.09}, "sites": [["Mg", "4c", 0.0563, 0.25, 0.1553], ["Pd", "4c", 0.2633, 0.25, 0.833], ["Ga", "4c", 0.1488, 0.25, 0.5267]], "relaxed_in": "r²SCAN", "starting_structure": "a guess, made by putting other elements into another crystal's structure, and relaxing or resizing it with learned potentials"}, "values": {"sites": {"Mg": {"Vzz_1e21_V_per_m2": -0.9, "asymmetry": 0.64, "isotope": "25Mg", "quadrupole_coupling_size_MHz": 4.31, "highest_NQR_line_MHz": 1.21}, "Pd": {"Vzz_1e21_V_per_m2": 2.89, "asymmetry": 0.63, "isotope": "105Pd", "quadrupole_coupling_size_MHz": 46.1, "highest_NQR_line_MHz": 13.0}, "Ga": {"Vzz_1e21_V_per_m2": -5.41, "asymmetry": 0.8, "Vzz_axis": "at 36° to its shortest bond (to Pd)", "isotope": "69Ga", "quadrupole_coupling_size_MHz": 22.4, "highest_NQR_line_MHz": 12.3}}}, "ground_state": {"method": "r²SCAN", "program": "our DFT code", "energy_above_hull_meV_per_atom": 0, "magnetic_order": "none"}, "notes_on_the_results": {"notes": ["By Löwdin's projections, Ga's p orbital along the axis of Vzz holds 1.03 electrons, and the two across it 0.85 each on average. These counts move charge from anions to cations, so they compare only between sites with like neighbours, and to about 0.03 electron. In our tests an imbalance of under 0.2 electron followed the gradient poorly.", "At Mg and Pd, a coarser mesh of k-points may change the gradient by up to a quarter, or by 0.04 × 10²¹ V/m² where it is small.", "Where the asymmetry is near 1, Vzz's sign and axis say little."]}, "run_times": {"this_property": ["Our DFT code, r²SCAN single point with electric field gradients, 2 runs (12 atoms): 9 s (480 k-points) and 17 s (960 k-points) on 16 vCPUs (AMD EPYC).", "Our DFT code, r²SCAN single point (12 atoms, 480 k-points): 14 s on 16 vCPUs (AMD EPYC).", "Together these used 11 vCPU-minutes."]}}